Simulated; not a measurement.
{"formula": "Ca6Sb2ON", "space_group": "Fm-3m", "property": "optical response and colour of a metal", "method": {"name": "r²SCAN", "program": "dft", "known_error": "In our tests on 21 metals, its reflectance near 633 nm missed the measured one by 4 percentage points in the median, but by 19 to 28 in copper, TiN and AuAl₂, and in an earlier test by 38 in VN."}, "notes": ["The spectrum is that of independent particles, without local fields or spin–orbit coupling. The free electrons' damping isn't calculated, but taken as 0.1 eV. The transitions between bands are smeared by 0.1 eV, and their lifetimes, which would smooth peaks and dips, are left out.", "A reflectance is a flat surface's at normal incidence, and the colour is that of its mirror reflection in daylight. They and ε are means over polarisations. The film is free-standing and has that mean ε, and the sunlight is AM1.5G. The sphere is far smaller than the wavelength, and a value for a range is a mean over photon energy. The dip is the lowest clear local minimum from 390 to 750 nm, and its place is only rough.", "The lowest plasmon is taken as the first energy at which ε₁ rises through zero with an ε₂ under 2, or under 5 if that zero is sharp. The strongest peak of energy loss can lie far higher."], "structure": {"cell": {"a": 9.626}, "sites": [["Ca", "24e", 0.2522, 0, 0], ["Sb", "8c", 0.25, 0.25, 0.25], ["O", "4a", 0, 0, 0], ["N", "4b", 0.5, 0.5, 0.5]], "relaxed_in": "r²SCAN", "starting_structure": "a calculated one from the Alexandria database"}, "values": {"unscreened_plasma_energy_of_free_electrons_eV": 2.77, "lowest_plasmon_eV": 7.08, "interband_onset_eV": null, "reflectance_percent": {"450 nm": 28, "550 nm": 20, "633 nm": 14, "650 nm": 16}, "permittivity_at_633_nm": {"ε1": 3.9, "ε2": 1.9}, "dip_in_reflectance": {"wavelength_nm": 620, "reflectance_percent": 13}, "interband_ε2": {"0.5 eV": 10, "0.75 eV": 7.0, "1 eV": 3.5, "1.25 eV": 2.4, "1.5 eV": 2.0, "2 eV": 1.4, "3 eV": 5.8, "5 eV": 7.9}, "colour_CIELAB": {"L*": 50, "a*": -4, "b*": -16, "C*": 16}, "sunlight_absorbed_by_an_opaque_piece_percent": 73, "daylight_through_a_10_nm_film_percent": 83, "absorption_of_a_small_sphere_in_water_um2_per_um3": {"400 to 700 nm": 4.3, "700 to 1350 nm": 13}, "mean_interband_ε2_from_800_to_2500_nm": 4.8}, "ground_state": {"method": "r²SCAN", "program": "dft", "energy_above_hull_meV_per_atom": 41, "magnetic_order": "none"}, "notes_on_the_results": {"notes": ["The mean ε₁ first rises through zero at 1.16 eV, but with an ε₂ of 2.8 that is too damped to count as a plasmon. With such a loss a zero counts only if its width is under a fifth of its energy, and this one's width is 0.35 eV. The lowest zero that is sharp, or has little loss, is the plasmon at 7.08 eV.", "Up to 8 eV, the mean ε₂ of the transitions between bands has local peaks of 10 at 0.5 eV, 15 at 4.5 eV and 4.2 at 7.4 eV. It is already over 1 at 0.3 eV, the lowest energy that is looked at, so no onset is given. But it falls under 1 higher up. Counting only energies below 5 eV, it stays there longest from 2.04 eV, and that stretch ends at 2.39 eV. A clear window, in which it stays under 1 just above the plasmon, is looked for only where the plasmon lies under 5 eV.", "Between 0.5 and 5 eV, a small sphere of it in water absorbs with its most prominent peak at 1.05 eV, where its cross-section for each volume is 29 μm² per μm³ and ε is −2.4 + 3.5i. By 5 eV that cross-section has risen further, to 67. The sphere's plasmon needs ε₁ near −3.5 and a small ε₂."]}, "run_times": {"this_property": ["r²SCAN single point with independent-particle optics (10 atoms, 7×7×7 k-mesh, 145 bands, k·p interpolation between the k-points): 51 s on 4 vCPUs (AMD EPYC)."]}}